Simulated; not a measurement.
{"formula": "La2Zn3Ga5", "space_group": "P-4m2", "property": "relaxed structure and formation energy", "method": {"name": "r²SCAN", "program": "dft", "known_error": "On alloys and other crystals with few anions or none in our tests, it missed measured formation enthalpies by 0.05 eV per atom and volumes by 1.5% on average. Its competing phases and elements may have used any of our builds. Put on one zero, their energies agreed within 0.13 meV per atom in nine of ten, but about one magnetic run in fifty ended in another state."}, "notes": ["A learned potential took the relaxation's first steps, and DFT finished it. No distortion of lower symmetry was looked for, except any that an order of spins or orbitals brings, so the crystal may be unstable against one.", "The hull is built from a list of measured and predicted phases of these elements, in the same method. Most of those were relaxed by a learned potential and then loosely by DFT, which in a few left the potential's cell as it was.", "The states at the Fermi level are averaged over about 0.1 eV.", "A label such as Zn1 counts that element's sites, in the structure's order.", "The formation energy is relative to double hcp La, hcp Zn and α-Ga."], "structure": {"cell": {"a": 4.342, "c": 10.449}, "sites": [["La", "2g", 0, 0.5, 0.2477], ["Zn", "1a", 0, 0, 0], ["Zn", "2g", 0, 0.5, 0.8738], ["Ga", "1b", 0.5, 0.5, 0], ["Ga", "1c", 0.5, 0.5, 0.5], ["Ga", "1d", 0, 0, 0.5], ["Ga", "2g", 0, 0.5, 0.6384]], "relaxed_in": "r²SCAN", "before_relaxation": {"source": "a calculated one from the Alexandria database", "space_group": "P-4m2", "cell": {"a": 4.388, "c": 10.48}, "sites": [["La", "2g", 0, 0.5, 0.2475], ["Zn", "1a", 0, 0, 0], ["Zn", "2g", 0, 0.5, 0.8748], ["Ga", "1b", 0.5, 0.5, 0], ["Ga", "1c", 0.5, 0.5, 0.5], ["Ga", "1d", 0, 0, 0.5], ["Ga", "2g", 0, 0.5, 0.6398]]}}, "values": {"formation_energy_eV_per_atom": -0.559, "energy_above_hull_meV_per_atom": 30, "cohesive_energy_eV_per_atom": 3.21, "band_gap_eV": 0.0, "states_at_fermi_level_per_eV_per_atom": 0.28, "unenhanced_sommerfeld_coefficient_mJ_per_K2_per_mol_of_atoms": 0.65, "density_g_per_cm3": 6.93, "volume_Å3_per_atom": 19.7, "magnetic_order": "none", "dimensions_of_bonding": 3, "is_polar": false, "nearest_neighbours_Å": {"Zn–Ga": 2.46, "Zn–Zn": 2.54, "Ga–Ga": 2.61, "La–Ga": 3.29}, "neighbours": {"La": "10 Ga (4 at 3.29, 2 at 3.38 and 4 at 3.42 Å) and 6 Zn (4 at 3.32 and 2 at 3.38 Å)", "Zn1": "4 Zn at 2.54 Å, 4 Ga at 3.07 Å and 4 La at 3.38 Å [distorted cuboctahedron]", "Zn2": "3 Ga (1 at 2.46 and 2 at 2.54 Å), 2 Zn at 2.54 Å and 4 La at 3.32 Å", "Ga1": "8 Zn (4 at 2.54 and 4 at 3.07 Å) and 4 La at 3.38 Å [distorted cuboctahedron]", "Ga2 and Ga3": "8 Ga (4 at 2.61 and 4 at 3.07 Å) and 4 La at 3.42 Å [distorted cuboctahedron]", "Ga4": "1 Zn at 2.46 Å, 4 Ga at 2.61 Å and 4 La at 3.29 Å"}, "lowest_mixture_of_other_formulas": [{"formula": "LaZn2Ga2", "space_group": "I4/mmm", "share_of_atoms": 0.5, "formation_energy_eV_per_atom": -0.59, "structure_is_from": "Alexandria"}, {"formula": "LaZnGa3", "space_group": "I4mm", "share_of_atoms": 0.5, "formation_energy_eV_per_atom": -0.589, "structure_is_from": "Alexandria"}], "energy_above_that_mixture_meV_per_atom": 30}, "notes_on_the_results": {"notes": ["Another structure of this formula, one from Alexandria in space group Ibam, lies 30 meV per atom below the crystal. That structure has a formation energy of −0.589 eV per atom and 19.7 Å³ per atom, and is listed with 20 atoms in its primitive cell. On its own mesh of k-points, that structure's gap is zero in r²SCAN.", "No lower state came from starting with parallel or opposed spins."]}, "run_times": {"relaxation_and_ground_state": ["The learned potential PET-MAD, first guess at the structure, which DFT may not use (10 atoms): 11 s on 4 vCPUs (Intel Xeon).", "r²SCAN single point, 8 runs (10 atoms): from 12 s (196 k-points, light settings) to 32 s (192 k-points, spin-polarised, light settings) on 4 vCPUs, summing to 2.7 min.", "r²SCAN single point, 4 runs (20 atoms, spin-polarised, light settings): from 9 s (98 k-points) to 17 s (96 k-points) on 16 vCPUs (AMD EPYC), summing to 48 s.", "r²SCAN relaxation (10 atoms, 196 k-points, 5 steps): 18 s on 4 vCPUs (AMD EPYC).", "r²SCAN relaxation (10 atoms, 432 k-points, 5 steps): 16 s on 16 vCPUs (AMD EPYC).", "r²SCAN single point with band energies (10 atoms, 256 k-points, bands at 115 k-points): 18 s on 16 vCPUs (Intel Xeon).", "Together these used 35 vCPU-minutes."]}}